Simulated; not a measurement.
{"formula": "RbCaH3", "space_group": "Pm-3m", "property": "lattice thermal conductivity", "of": {"temperature_K": 300}, "method": {"name": "the phonons' Boltzmann equation with three-phonon, four-phonon and isotope scattering, and wave-like tunnelling between branches, on forces from r²SCAN", "program": "The DFT code, phono3py 4.13 and FourPhonon 1.3, with our own scripts for the force constants", "known_error": "In our tests near 300 K, some in PBEsol, crystals that were too anharmonic for this method or had imaginary modes came out at 0.3 to 4 times the measured value."}, "notes": ["Wavevectors q are in the reciprocal axes of the conventional cell.", "The remaining notes are on the crystal's structure and ground state.", "The gap in r²SCAN is typically 20 to 30% too narrow, by our tests."], "caution": "Some of these results are doubtful; see the notes after them.", "values": {"conductivity_W_per_m_K": null}, "structure": {"cell": {"a": 4.515}, "sites": [["Rb", "1a", 0, 0, 0], ["Ca", "1b", 0.5, 0.5, 0.5], ["H", "3c", 0, 0.5, 0.5]], "relaxed_in": "r²SCAN", "starting_structure": "a measured one from the Crystallography Open Database"}, "ground_state": {"method": "r²SCAN", "program": "dft", "energy_above_hull_meV_per_atom": 9, "magnetic_order": "none"}, "notes_on_the_results": {"notes": ["The conductivity isn't settled, since at 300 K the calculated widths of its phonons are on average 8.5% of their frequencies, and we trust this perturbation theory only up to 8%. The fitted force constants give no imaginary phonon.", "The solution itself came to 3.30 W/(m K), as a mean over directions. That and the figures below may be far off, and count as no values. In our tests, crystals that were too anharmonic mostly came out at 0.4 to 0.9 times their measured conductivities, but CuI at 4 times. The force constants were fitted to the forces in 74 randomly displaced supercells, with Born charges found by perturbation theory with r²SCAN.", "The heat capacity is 1.50 MJ/(m³ K). In displacements as large as classical thermal motion's, the cubic forces are 19% of the harmonic ones. The strongest bonds set that figure, which says little of a loosely held atom. Over all the modes, most of which carry little heat, the phonons' widths are on average 8.5% of their frequencies. Four-phonon collisions make 22% of the scattering of those that carry the heat.", "Half of the heat is carried by phonons below 70 cm⁻¹, and nine tenths below 407, in a spectrum that reaches 1323 and whose widest gap runs from 725 to 1119. Half is carried by free paths of over 11 nm, in modes that hold 2.7% of the heat capacity. Half is carried by phonons that are faster than 2.9 km/s, and half by those that live longer than 4.7 ps. These medians follow whichever modes still carry the heat, so more scattering can raise them.", "By frequency, in steps of 100 cm⁻¹ from zero, the shares of the heat are 51, 33, 2, 4, 5 and 5%, with 1% above 600. By branch, counted from the lowest at each wavevector, the first 6 carry 15, 13, 23, 12, 13 and 8%, and the other 9 together 16%.", "These are the 8 modes with the largest shares of the heat on this mesh of 2,197 wavevectors, each with its number of equivalent wavevectors, its frequency, speed and lifetime, and their joint share: branch 3 at q = (1/13, 1/13, 0), ×12, 37 cm⁻¹, 4.1 km/s, 37 ps, 7.9%; branch 3 at q = (1/13, 0, 0), ×6, 27 cm⁻¹, 4.4 km/s, 42 ps, 6.2%; branch 1 at q = (1/13, 1/13, 0), ×12, 23 cm⁻¹, 2.7 km/s, 33 ps, 2.9%; branch 3 at q = (1/13, 1/13, 1/13), ×8, 44 cm⁻¹, 3.8 km/s, 24 ps, 2.7%; branch 1 at q = (2/13, 1/13, 0), ×24, 34 cm⁻¹, 2.3 km/s, 24 ps, 2.5%; branch 2 at q = (1/13, 1/13, 0), ×12, 24 cm⁻¹, 2.7 km/s, 25 ps, 2.3%; branch 2 at q = (1/13, 0, 0), ×6, 16 cm⁻¹, 2.8 km/s, 38 ps, 2.2%; branch 1 at q = (1/13, 0, 0), ×6, 16 cm⁻¹, 2.8 km/s, 38 ps, 2.2%. The modes nearest Γ also stand for the longer waves that the mesh misses, so their shares, and those of the lowest frequencies, depend on the mesh. The four-phonon rates are sampled at random, so the lifetime and share of a mode that is scattered mostly that way can be far off.", "It would be 30% higher without four-phonon scattering, 1% higher with one isotope of each element, and 2% lower by relaxation times, which treat every collision as resisting the flow. Tunnelling between modes gives 8% of it, or 0.27 W/(m K), which is left out of the shares of the heat above. Our own correction for the longest sound waves, which phono3py's mesh samples poorly, gives 10% of the conductivity. In grains of 100 nm, whose walls scatter every phonon, it is 2.55 W/(m K), or 77% as much. That includes 0.27 W/(m K) of tunnelling, which was calculated again with the walls' scattering added to the modes' widths. Of the heat in those grains, tunnelling aside, half is carried below 147 cm⁻¹ and nine tenths below 452, and the lowest three branches carry 37%. Tunnelling isn't calculated again for the mean values without four-phonon scattering and with one isotope of each element, but is held at 0.27 W/(m K).", "By the fitted force constants, the lowest optical mode at Γ is 106 cm⁻¹, with 62% of its kinetic energy on Ca and 34% on Rb; and the lowest mode of the waves that double the cell, at M, is 59 cm⁻¹, with 100% of its kinetic energy on Rb. A mode can be low because its atoms are heavy, so these shares needn't show which atom is held most loosely.", "At 300 K its phonons are strongly damped. Heat then also shifts their frequencies, which is left out, and can change the value by a third or more. Hydrogen's zero-point motion is large, and its effect on the force constants is left out. In our test, r²SCAN gave LiH 1.5 times its measured conductivity, and NaH 3 times a pressed pellet's.", "A separate calculation of its harmonic spectrum, by frozen waves, found no imaginary mode at its own wavevectors."]}, "run_times": {"this_property": ["Drawing of randomly displaced supercells: 1 s on 4 vCPUs (AMD EPYC).", "r²SCAN single point, 60 runs: from 7 s (20 atoms, 18 k-points) to 13 s (30 atoms, 16 k-points) on 4 vCPUs (AMD EPYC), summing to 10 min.", "r²SCAN single point, 18 runs (30 atoms): from 4 s to 9 s (both of those: 18 k-points) on 16 vCPUs (AMD EPYC), summing to 2.1 min.", "r²SCAN DFPT permittivity and Born charges with their ground state (5 atoms, 5×5×5 k-mesh, further k-points of its own for the field's response): 11 s on 4 vCPUs (AMD EPYC).", "phono3py and FourPhonon, phonon Boltzmann transport with three-phonon scattering and randomly sampled four-phonon processes, after a fit of force constants to given forces (5 atoms, 2,197 three-phonon q-points): 90 s on 16 vCPUs (AMD EPYC).", "Together these used 99 vCPU-minutes."]}}